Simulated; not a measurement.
{"formula": "BaZn2As2", "space_group": "Fddd", "property": "orbital make-up of the electronic states", "method": {"name": "r²SCAN+rVV10, with Löwdin's projections of the states", "program": "our DFT code", "known_error": "In our tests on 61 crystals, our DFT code and VASP agreed within 0.05 eV on a centre and 1 point on a share nine times in ten, but another choice of orbitals often changes a share by 10 to 60% of itself, and typically moves a centre by 0.1 eV, or by 0.3 for an early metal's d and 0.7 for a metal's p."}, "notes": ["Our DFT code projects the states on free atoms' orbitals, made orthogonal by Löwdin's method, and our own script averages over energy, so counts and shares are approximate.", "A shell's centre is the mean energy of the middle 80% of its filled states, over all its element's atoms, and its marks are the means around their 10% and 90% points. Its count includes its share of the bonds, so a formally empty shell has one too.", "In our tests against measurement (in arXiv:1505.05245 and arXiv:2007.11150), r²SCAN put the d states of Zn and Cd 1.6 to 3.2 eV too high.", "Energies are from the valence-band top, and states are counted down to −17 eV. A shell may have gaps between its marks, so its centre is a mean and needn't be a level. Weight in a distant band can pull a mark far out, and the centre too.", "The shares of the highest filled and the lowest empty state are means over any states that are degenerate with them. Those within 0.3 eV can differ, since a flatter band nearby can outweigh that state.", "The rest of the states lies in shells that aren't named, such as most elements' outer s, or in no orbital, as between the atoms. Most metals' empty p shells aren't projected on, so their neighbours' counts and shares take in part of that weight.", "The empty d shell of Ba is projected on for the shares, and not for the counts.", "The d shell of Ba is wide enough to take in part of the neighbours' states, so its weight in the filled states can be too high.", "These states are calculated without spin–orbit coupling, which would split Ba 5p."], "caution": "The crystal's structure or ground state is in some doubt; see the notes after the results.", "structure": {"origin_choice": 2, "cell": {"a": 8.235, "b": 10.699, "c": 10.869}, "sites": [["Ba", "8a", 0.125, 0.125, 0.125], ["Zn", "16f", 0.125, 0.4958, 0.125], ["As", "16g", 0.125, 0.125, 0.4287]], "relaxed_in": "r²SCAN+rVV10", "starting_structure": "a calculated one from the Alexandria database"}, "values": {"filled_shells": {"Ba 5p": {"electrons_per_atom": 6.0, "centre_eV": -13.96, "lower_mark_eV": -14.2, "upper_mark_eV": -13.3}, "Zn 3d": {"electrons_per_atom": 10.0, "centre_eV": -7.47, "lower_mark_eV": -7.7, "upper_mark_eV": -7.1}, "As 4s": {"electrons_per_atom": 1.8, "centre_eV": -10.91, "lower_mark_eV": -12.1, "upper_mark_eV": -6.4}, "As 4p": {"electrons_per_atom": 4.8, "centre_eV": -2.72, "lower_mark_eV": -6.0, "upper_mark_eV": -1.0}}, "shares_within_0.3_eV_of_the_valence_band_top_percent": {"As 4p": 86, "Ba 5d": 4, "Zn 3d": 4, "As 4s": 1, "the rest": 6}, "shares_within_0.3_eV_of_the_conduction_band_bottom_percent": {"Ba 5d": 68, "As 4p": 5, "As 4s": 2, "Zn 3d": 1, "the rest": 25}, "shares_of_the_highest_filled_state_percent": {"As 4p": 90, "Zn 3d": 4, "Ba 5d": 1, "the rest": 6}, "shares_of_the_lowest_empty_state_percent": {"Ba 5d": 70, "As 4p": 2, "As 4s": 2, "Zn 3d": 1, "the rest": 25}}, "ground_state": {"method": "r²SCAN+rVV10", "program": "our DFT code", "energy_above_hull_meV_per_atom": 59, "magnetic_order": "none"}, "notes_on_the_results": {"notes": ["The highest energy at which Ba 5p holds most of the states is −13.71 eV, and the next band begins 1.30 eV above that.", "The remaining notes are on the crystal's structure and ground state.", "The crystal lies 59 meV per atom above another structure of this formula, a measured one (COD 7221354) in space group Pnma.", "In r²SCAN+rVV10, a gap as narrow as this crystal's is often half the real one, or less."]}, "run_times": {"this_property": ["Our DFT code, r²SCAN+rVV10 single point with density of states, 2 runs (10 atoms, 6×6×6 k-mesh, 10×10×10 k-mesh for the density of states): 18 to 21 s each on 16 vCPUs (AMD EPYC).", "Of these, the runs added for the analysis of the shells (methods run: r²SCAN+rVV10) used 4.8 vCPU-minutes.", "Of these, the runs added for the analysis of the band edges (methods run: r²SCAN+rVV10) used 5.6 vCPU-minutes.", "A calculation may also rest on runs that weren't added for it."]}}